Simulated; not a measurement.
{"formula": "Na3PS4", "space_group": "P-42_1c", "property": "lattice thermal conductivity", "of": {"temperature_K": 600}, "method": {"name": "the phonons' Boltzmann equation with three-phonon, four-phonon and isotope scattering, and wave-like tunnelling between branches, on forces from r²SCAN", "program": "The DFT code, phono3py 4.13 and FourPhonon 1.3, with our own scripts for the force constants", "known_error": "In our tests near 300 K, some in PBEsol, crystals that were too anharmonic for this method or had imaginary modes came out at 0.3 to 4 times the measured value."}, "notes": ["An element's sites are numbered in the order in which the structure lists them.", "Wavevectors q are in the reciprocal axes of the conventional cell.", "The remaining notes are on the crystal's structure and ground state.", "The gap in r²SCAN is typically 20 to 30% too narrow, by our tests."], "caution": "Some of these results are doubtful; see the notes after them.", "structure": {"cell": {"a": 6.925, "c": 7.114}, "sites": [["Na", "2a", 0, 0, 0], ["Na", "4d", 0, 0.5, 0.0844], ["P", "2b", 0, 0, 0.5], ["S", "8e", 0.151, 0.1914, 0.3349]], "relaxed_in": "r²SCAN", "starting_structure": "a measured one from the Crystallography Open Database"}, "values": {"conductivity_W_per_m_K": null}, "ground_state": {"method": "r²SCAN", "program": "dft", "energy_above_hull_meV_per_atom": 0, "magnetic_order": "none"}, "notes_on_the_results": {"notes": ["The conductivity isn't settled, since at 600 K the calculated widths of its phonons are on average 24.5% of their frequencies, counting none as over 100%, and we trust this perturbation theory only up to 8%. Without four-phonon scattering, whose calculated rates are unsure once they are so high, the mean width would be 13.9%. The fitted force constants give no imaginary phonon.", "The solution itself came to 0.45 W/(m K), as a mean over directions. That and the figures below may be far off, and count as no values. In our tests, crystals that were too anharmonic mostly came out at 0.4 to 0.9 times their measured conductivities, but CuI at 4 times. The force constants were fitted to the forces in 86 randomly displaced supercells, with Born charges found by perturbation theory with r²SCAN.", "By direction, the solution came to 0.47 W/(m K) in the plane of a and b, and 0.42 along c.", "The heat capacity is 1.88 MJ/(m³ K). In displacements as large as classical thermal motion's, the cubic forces are 27% of the harmonic ones. The strongest bonds set that figure, which says little of a loosely held atom. Over all the modes, most of which carry little heat, the phonons' widths are on average 24.5% of their frequencies, and would be 13.9% without four-phonon scattering. Four-phonon collisions make 46% of the scattering of those that carry the heat.", "Half of the heat is carried by phonons below 75 cm⁻¹, and nine tenths below 532, in a spectrum that reaches 562 and whose widest gap runs from 294 to 410. Half is carried by free paths of over 0.35 nm, in modes that hold 7.3% of the heat capacity. Half is carried by phonons that are faster than 1.5 km/s, and half by those that live longer than 0.25 ps. These medians follow whichever modes still carry the heat, so more scattering can raise them.", "By frequency, in steps of 100 cm⁻¹ from zero, the shares of the heat are 62, 23, 5, 0, 0 and 11%. By branch, counted from the lowest at each wavevector, the first 6 carry 6, 16, 12, 7, 9 and 3%, and the other 42 together 47%.", "These are the 8 modes with the largest shares of the heat on this mesh of 567 wavevectors, each with its number of equivalent wavevectors, its frequency, speed and lifetime, and their joint share: branch 2 at q = (1/9, 0, 0), ×4, 13 cm⁻¹, 2.3 km/s, 5.3 ps, 3.7%; branch 2 at q = (1/9, 1/9, 1/7), ×8, 25 cm⁻¹, 2.9 km/s, 0.90 ps, 1.9%; branch 3 at q = (1/9, 0, 0), ×4, 25 cm⁻¹, 4.2 km/s, 0.56 ps, 1.4%; branch 2 at q = (1/9, 1/9, 0), ×4, 23 cm⁻¹, 2.9 km/s, 1.1 ps, 1.2%; branch 2 at q = (2/9, 1/9, 1/7), ×16, 32 cm⁻¹, 2.5 km/s, 0.41 ps, 1.1%; branch 5 at q = (1/9, 1/9, 1/7), ×8, 48 cm⁻¹, 3.6 km/s, 0.34 ps, 1.1%; branch 2 at q = (1/9, 0, 1/7), ×8, 21 cm⁻¹, 2.7 km/s, 0.50 ps, 1.0%; branch 5 at q = (1/9, 0, 1/7), ×8, 43 cm⁻¹, 3.5 km/s, 0.30 ps, 1.0%. The modes nearest Γ also stand for the longer waves that the mesh misses, so their shares, and those of the lowest frequencies, depend on the mesh. The four-phonon rates are sampled at random, so the lifetime and share of a mode that is scattered mostly that way can be far off.", "It would be 31% higher without four-phonon scattering, the same with one isotope of each element, and the same by relaxation times, which treat every collision as resisting the flow. Tunnelling between modes gives 77% of it, or 0.35 W/(m K), which is left out of the shares of the heat above. In grains of 100 nm, whose walls scatter every phonon, it is 0.45 W/(m K), or 100% as much. That includes 0.35 W/(m K) of tunnelling, which was calculated again with the walls' scattering added to the modes' widths. Of the heat in those grains, tunnelling aside, half is carried below 76 cm⁻¹ and nine tenths below 533, and the lowest three branches carry 34%. With tunnelling, the conductivity within such a grain is 0.47 W/(m K) along a, 0.47 along b and 0.42 along c. Tunnelling isn't calculated again for the mean values without four-phonon scattering and with one isotope of each element, but is held at 0.35 W/(m K).", "By the fitted force constants, the lowest optical mode at Γ is 27 cm⁻¹, moving the atoms mostly perpendicular to c, with 66% of its kinetic energy on Na (51% on Na1 and 15% on Na2) and 33% on S; and the lowest mode of the waves that double the cell, at Z, is 33 cm⁻¹, moving the atoms mostly perpendicular to c, with 64% of its kinetic energy on Na (38% on Na1 and 26% on Na2) and 33% on S. Under 40 cm⁻¹ the fit can be off by tens of cm⁻¹, and can hide a weak instability. A mode can be low because its atoms are heavy, so these shares needn't show which atom is held most loosely.", "At 600 K its phonons are strongly damped. Heat then also shifts their frequencies, which is left out, and can change the value by a third or more.", "A separate calculation of its harmonic spectrum, by frozen waves, found no imaginary mode at its own wavevectors.", "The remaining notes are on the crystal's structure and ground state.", "An estimate puts this formula's other structure higher. It rests on a stored DFT result in the DFT code's r²SCAN+rVV10, shifted by a fit to the scale of the DFT code's r²SCAN. Only the shift depends on a structure that a learned potential relaxed."]}, "run_times": {"this_property": ["Drawing of randomly displaced supercells: 2 s on 4 vCPUs (Intel Xeon).", "r²SCAN single point, 90 runs: from 6 s (64 atoms, 4 k-points) to 24 s (80 atoms, 9 k-points) on 16 vCPUs, summing to 18 min.", "r²SCAN DFPT permittivity and Born charges with their ground state (16 atoms, 48 k-points, further k-points of its own for the field's response): 15 s on 16 vCPUs (Intel Xeon).", "phono3py and FourPhonon, phonon Boltzmann transport with three-phonon scattering and randomly sampled four-phonon processes, after a fit of force constants to given forces (16 atoms, 567 three-phonon q-points): 4.0 min on 16 vCPUs (AMD EPYC).", "Together these used 5.9 vCPU-hours."]}}